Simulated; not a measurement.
{"formula": "SrNi2In", "space_group": "R3m", "property": "electric field gradients and quadrupole couplings", "method": {"name": "r²SCAN", "program": "our DFT code", "known_error": "In our tests on 74 crystals, none a known magnet or with a U, 83 quadrupole couplings lay typically 10% from the measured ones, but small ones can be far off, and in four salts with nearly degenerate d orbitals Fe's Mössbauer splittings were mostly 1.6 to 3 times too large."}, "notes": ["The gradients are for atoms at rest. Vzz is the tensor's principal value of largest size. A coupling is the size of eQVzz/h, for the isotope's tabulated quadrupole moment Q (Stone, IAEA, INDC(NDS)-0833, 2021). A site's number counts its element's sites in the structure's order.", "Spin–orbit coupling is left out, which can move the gradients at and beside In. In our tests it moved some heavy elements' by next to nothing, and Bi's in Bi₂Se₃ by over half.", "The gradients are those of the magnetic state, whose order, uneven filling of the orbitals or slight distortion can give a site a gradient or an asymmetry that the structure's symmetry forbids. Where it makes a site's atoms differ, the largest is given. An NQR line leaves out the hyperfine field of that order, which would split it."], "caution": "Some of these results are doubtful; see the notes after them.", "values": {"sites": {"Sr": {"Vzz_1e21_V_per_m2": -3.85, "asymmetry": 0.0, "isotope": "87Sr", "quadrupole_coupling_size_MHz": 28.4, "highest_NQR_line_MHz": 4.74}, "Ni1": {"Vzz_1e21_V_per_m2": -4.04, "asymmetry": 0.0, "isotope": "61Ni", "quadrupole_coupling_size_MHz": 15.8, "highest_NQR_line_MHz": 7.91}, "Ni2": {"Vzz_1e21_V_per_m2": -3.77, "asymmetry": 0.0, "isotope": "61Ni", "quadrupole_coupling_size_MHz": 14.8, "highest_NQR_line_MHz": 7.38}, "In": {"Vzz_1e21_V_per_m2": -6.72, "asymmetry": 0.0, "Vzz_axis": "along c", "isotope": "115In", "quadrupole_coupling_size_MHz": 125, "highest_NQR_line_MHz": 20.9}}}, "structure": {"cell": {"a": 4.106, "c": 17.9}, "sites": [["Sr", "3a", 0, 0, 0], ["Ni", "3a", 0, 0, 0.213], ["Ni", "3a", 0, 0, 0.5452], ["In", "3a", 0, 0, 0.8103]], "relaxed_in": "r²SCAN", "starting_structure": "a calculated one from the Alexandria database"}, "ground_state": {"method": "r²SCAN", "program": "our DFT code", "energy_above_hull_meV_per_atom": 133, "magnetic_order": "ferromagnetic", "kind_of_order_is_decided_in_this_method": false}, "notes_on_the_results": {"notes": ["By Löwdin's projections, In's p orbital along the axis of Vzz holds 0.93 electrons, and the two across it 0.72 each on average. These counts move charge from anions to cations, so they compare only between sites with like neighbours, and to about 0.03 electron. In our tests such counts followed large changes of a gradient, but not always those of about 10%.", "The gradient at Ni1 and Ni2 is less sure than the known error says. In our repeats of gradients over 0.3 × 10²¹ V/m² that passed our other checks, our DFT code's and VASP's sizes differed by over a quarter at 17 of 48 sites of Ni and 12 of 44 of Ir, against 4% of all others.", "At Sr, Ni1 and Ni2, a coarser mesh of k-points may change the gradient by up to a quarter, or by 0.04 × 10²¹ V/m² where it is small.", "The remaining notes are on the crystal's structure and ground state.", "Another structure of this formula, one from OQMD in space group Pmma, lies 54 meV per atom below the crystal.", "The magnetic order is undecided, since the lowest states are too close to rank with confidence. DFT often gives a metal weak moments that the real one lacks, so this one's may not be real."]}, "run_times": {"this_property": ["Our DFT code, r²SCAN single point with electric field gradients, 2 runs (4 atoms, spin-polarised): 1.7 min (5,324 k-points) and 2.6 min (12,544 k-points) on 16 vCPUs (Intel Xeon).", "Our DFT code, r²SCAN single point (4 atoms, 2,704 k-points, spin-polarised): 49 s on 16 vCPUs (Intel Xeon).", "Together these used 82 vCPU-minutes."]}}